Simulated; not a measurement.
{"formula": "C9H13NO10", "space_group": "P-1", "property": "relaxed structure and formation energy", "method": {"name": "r²SCAN+rVV10", "program": "dft", "known_error": "On molecular and organic crystals with hydrogen in our tests, none with a Hubbard U, it put 14 formation energies 0.1 eV per atom below their measured enthalpies, and made volumes 5% too small, on average. Its competing phases and elements may have used any of our builds. Put on one zero, their energies agreed within 0.13 meV per atom in nine of ten, but about one magnetic run in fifty ended in another state."}, "notes": ["The hull is built from a list of measured and predicted phases of these elements, in the same method. Most of those were relaxed by a learned potential and then loosely by DFT, which in a few left the potential's cell as it was.", "The formation energy leaves out zero-point energy, which matters with so much hydrogen, and in our tests those of compounds rich in N–H bonds lay 0.06 to 0.19 eV per atom below their measured enthalpies.", "The cohesive energy is relative to free atoms, and not to free molecules.", "An organic compound can lie far above the hull and still keep, since its bonds change only over high barriers.", "The groups are judged by their atoms' distances, and leave out bonds to metals.", "A label such as C1 counts that element's sites, in the structure's order.", "The formation energy is relative to graphite, H₂ molecules, O₂ molecules and N₂ molecules.", "Our list of phases has no other structure of this formula, so none was compared.", "In a crystal of molecules, the gap in r²SCAN+rVV10 was typically 35 to 45% narrower than by G₀W₀ in our tests."], "values": {"formation_energy_eV_per_atom": -0.737, "energy_above_hull_meV_per_atom": 132, "cohesive_energy_eV_per_atom": 4.77, "band_gap_eV": 3.59, "gap_is_direct": true, "least_direct_gap_eV": 3.59, "density_g_per_cm3": 1.69, "volume_Å3_per_atom": 8.79, "magnetic_order": "none", "covalent_groups_of_non_metals_per_formula_unit": {"C2HO4": 1, "C5H6N": 1, "C2H2O4": 1, "H2O": 2}, "dimensions_of_bonding": 0, "is_polar": false, "nearest_neighbours_Å": {"H–O": 0.98, "H–N": 1.03, "C–H": 1.08, "C–O": 1.22}, "neighbours": {"C1, C2, C5 and C9": "2 O at 1.22 to 1.30 Å (126 to 127° apart) and 1 C at 1.54 to 1.55 Å", "C3 and C4": "1 H at 1.08 Å, 1 N at 1.34 Å and 1 C at 1.38 Å (N–C–C 119 to 120°)", "C6, C7 and C8": "1 H at 1.08 Å and 2 C at 1.38 to 1.39 Å (C–C–C 119 to 120°)", "H1, H2 and H3": "1 O at 1.00 to 1.03 Å, facing 1 O at 1.54 to 1.66 Å (O–H···O 166 to 175°)", "H4, H8 and H12": "1 O at 0.98 Å, facing 1 O at 1.76 to 1.79 Å (O–H···O 170 to 174°)", "H5": "1 N at 1.03 Å, facing 1 O at 2.00 Å (N–H···O 140°)", "H6, H7, H9, H10 and H11": "1 C at 1.08 Å", "H13": "2 O at 1.07 and 1.40 Å (178° apart)", "O1, O5, O6 and O9": "1 C at 1.22 to 1.24 Å", "O2, O4 and O10": "1 H at 1.02 to 1.07 Å and 1 C at 1.29 to 1.30 Å", "O3 and O8": "2 H at 0.98 to 1.00 Å (105 to 108° apart)", "O7": "1 C at 1.27 Å and 1 H at 1.40 Å", "N": "1 H at 1.03 Å and 2 C at 1.34 Å (C–N–C 123°)"}, "lowest_mixture_of_other_formulas": [{"formula": "H2O", "space_group": "R-3", "share_of_atoms": 0.364, "formation_energy_eV_per_atom": -1.067, "structure_is_from": "the Materials Project"}, {"formula": "NH4HCO3", "space_group": "Pccn", "share_of_atoms": 0.303, "formation_energy_eV_per_atom": -0.965, "structure_is_from": "the Materials Project"}, {"formula": "C", "share_of_atoms": 0.197}, {"formula": "CO2", "space_group": "Pa-3", "share_of_atoms": 0.136, "formation_energy_eV_per_atom": -1.384, "structure_is_from": "the Materials Project"}], "energy_above_that_mixture_meV_per_atom": 132}, "structure": {"cell": {"a": 6.627, "b": 9.437, "c": 9.724, "alpha": 84.3, "beta": 82.8, "gamma": 74.45}, "sites": [["C", "2i", 0.0449, 0.0434, 0.2003], ["C", "2i", 0.183, 0.9295, 0.1007], ["C", "2i", 0.2404, 0.4138, 0.9918], ["C", "2i", 0.2601, 0.2868, 0.7919], ["C", "2i", 0.2755, 0.2451, 0.3689], ["C", "2i", 0.2838, 0.5332, 0.9121], ["C", "2i", 0.3047, 0.4036, 0.7077], ["C", "2i", 0.3159, 0.5282, 0.7683], ["C", "2i", 0.4307, 0.1317, 0.2771], ["H", "2i", 0.0698, 0.2508, 0.5311], ["H", "2i", 0.1451, 0.9399, 0.6292], ["H", "2i", 0.1578, 0.7209, 0.2918], ["H", "2i", 0.1686, 0.5659, 0.3756], ["H", "2i", 0.1961, 0.2071, 0.9907], ["H", "2i", 0.2147, 0.4076, 0.104], ["H", "2i", 0.2497, 0.1853, 0.7543], ["H", "2i", 0.2584, 0.7731, 0.4825], ["H", "2i", 0.2895, 0.6291, 0.9624], ["H", "2i", 0.3295, 0.3962, 0.5962], ["H", "2i", 0.3492, 0.6219, 0.7052], ["H", "2i", 0.3541, 0.9082, 0.454], ["H", "2i", 0.3799, 0.8879, 0.8963], ["O", "2i", 0.033, 0.1748, 0.1781], ["O", "2i", 0.0508, 0.0165, 0.6936], ["O", "2i", 0.1373, 0.6715, 0.3861], ["O", "2i", 0.1896, 0.1802, 0.4756], ["O", "2i", 0.216, 0.7957, 0.1349], ["O", "2i", 0.241, 0.3776, 0.3401], ["O", "2i", 0.2518, 0.9883, 0.9879], ["O", "2i", 0.3116, 0.8409, 0.529], ["O", "2i", 0.4548, -0.0006, 0.3051], ["O", "2i", 0.4779, 0.8079, 0.8288], ["N", "2i", 0.2296, 0.2955, 0.9298]], "relaxed_in": "r²SCAN+rVV10", "before_relaxation": {"source": "a measured one from the Crystallography Open Database", "space_group": "P-1", "cell": {"a": 6.992, "b": 9.539, "c": 10.098, "alpha": 84.36, "beta": 79.54, "gamma": 74.71}, "sites": [["C", "2i", 0.0486, 0.0416, 0.197], ["C", "2i", 0.183, 0.9291, 0.0973], ["C", "2i", 0.2463, 0.406, 0.9909], ["C", "2i", 0.2668, 0.287, 0.7962], ["C", "2i", 0.28, 0.2436, 0.3693], ["C", "2i", 0.2819, 0.5261, 0.9157], ["C", "2i", 0.3028, 0.4056, 0.7169], ["C", "2i", 0.3091, 0.5269, 0.7784], ["C", "2i", 0.4324, 0.1316, 0.2777], ["H", "2i", 0.1059, 0.2417, 0.5171], ["H", "2i", 0.114, 0.9544, 0.6488], ["H", "2i", 0.153, 0.71, 0.299], ["H", "2i", 0.163, 0.585, 0.371], ["H", "2i", 0.2187, 0.215, 0.9764], ["H", "2i", 0.2263, 0.4045, 0.0845], ["H", "2i", 0.261, 0.2044, 0.7567], ["H", "2i", 0.262, 0.786, 0.486], ["H", "2i", 0.2875, 0.6071, 0.9579], ["H", "2i", 0.3226, 0.4042, 0.6234], ["H", "2i", 0.3318, 0.6087, 0.7265], ["H", "2i", 0.344, 0.901, 0.462], ["H", "2i", 0.4061, 0.872, 0.8752], ["O", "2i", 0.0425, 0.1698, 0.1782], ["O", "2i", 0.0502, 0.0172, 0.7012], ["O", "2i", 0.1288, 0.6717, 0.382], ["O", "2i", 0.1928, 0.1804, 0.4734], ["O", "2i", 0.2125, 0.7985, 0.1306], ["O", "2i", 0.2488, 0.3724, 0.343], ["O", "2i", 0.2529, 0.9859, 0.987], ["O", "2i", 0.3026, 0.84, 0.5286], ["O", "2i", 0.4552, 0.0025, 0.3061], ["O", "2i", 0.4796, 0.8087, 0.8266], ["N", "2i", 0.2405, 0.2904, 0.9282]]}}, "measured": ["Measured at an unlisted temperature: a = 6.992 Å, b = 9.539 Å, c = 10.098 Å, α = 84.36°, β = 79.54° and γ = 74.71° (Acta Crystallographica E, 2003; COD 2202083). The relaxed volume is 9.1% smaller. In the measured cell, the relaxed fractional coordinates put every atom but H within 0.11 Å of its measured place, and every H within 0.29 Å. A measured place of H is often rough, above all where it was found with X-rays, which hardly see H and put it too near the atom that it is bonded to."], "notes_on_the_results": {"notes": ["DFT reaches this structure both by itself and after a learned potential has taken the relaxation's first steps. No distortion of lower symmetry was looked for, except any that an order of spins or orbitals brings, so the crystal may be unstable against one.", "Its volume ends 9% smaller than in the measured structure from which it began. The calculation leaves out thermal and zero-point expansion.", "The strongest bonds, judged by their lengths, form separate C₄H₃O₈, C₅H₆N and H₂O groups, and the shortest contact between those is H–O at 1.54 Å. Between atoms other than H it is O–O at 2.55 Å.", "No moments survive from a start with parallel spins.", "The band gap is direct, at the zone-boundary point k = (0, 0.5, 0). The conduction bands are as low at a point near k = (0.12, 0.47, 0.11), to within 0.01 eV. Here k is in the reciprocal axes of the conventional cell."]}, "run_times": {"relaxation_and_ground_state": ["The learned potential PET-MAD, first guess at the structure, which DFT may not use (66 atoms): 61 s on 4 vCPUs (AMD EPYC).", "r²SCAN+rVV10 single point, 2 runs (66 atoms, 18 k-points, spin-polarised): 12 s each on 16 vCPUs (AMD EPYC).", "r²SCAN+rVV10 relaxation, 5 runs (66 atoms): from 9 s (18 k-points, 2 steps) to 32 s (18 k-points, 13 steps) on 16 vCPUs (AMD EPYC), summing to 1.7 min.", "r²SCAN+rVV10 single point with band energies, 2 runs (66 atoms, 18 k-points): 17 s (bands at 22 k-points) and 37 s (bands at 85 k-points) on 16 vCPUs (AMD EPYC).", "Together these used 52 vCPU-minutes."]}}